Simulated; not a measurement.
{"material": "amorphous Fe₆₁Y₂₁Si₁₈", "nominal_atomic_percent": {"Fe": 61.0, "Si": 18.0, "Y": 21.0}, "how_its_cells_were_made": "The learned potential PET-OMat-S 1.0 cooled 4 melts of about 100 atoms (starting temperature 1900 to 2000 K) at 21 to 22 K/ps, with its pressure corrected to DFT's, to 45% of their starting temperature, and then to 300 K in a few ps. VASP, in r²SCAN at one k-point, with collinear spin from a ferromagnetic start, then relaxed each glass's atoms and volume at 0 K. So fast a quench leaves more disorder than a real glass has, and the composition may really crystallise or unmix.", "cell": "Number 3 of 4. One cell's values scatter about the glass's.", "atoms_in_the_cell": {"Fe": 60, "Si": 18, "Y": 20}, "structure": {"method": "A learned potential's quench, relaxed in r²SCAN by VASP.", "cubic_cell_side_angstrom": 11.577, "positions_angstrom": {"Fe": [[5.3, 6.5, 8.03], [1.37, 6.24, 6.53], [5.69, 2.32, 4.79], [2.62, 2.12, 0.54], [1.32, 3.97, 0.25], [9.82, 4.92, 4.35], [7.55, 7.55, 7.32], [1.4, 4.21, 4.58], [1.66, 8.43, 5.14], [5.72, 9.51, 2.11], [0.02, 4.12, 2.6], [10.18, 7.24, 8.82], [0.78, 7.94, 2.94], [0.08, 8.22, 6.8], [3.81, 5.61, 6.38], [6.44, 9.05, 11.41], [2.73, 4.11, 2.27], [8.63, 3.53, 6.35], [2.46, 2.1, 5.11], [2.89, 5.87, 8.56], [11.12, 9.57, 8.93], [7.19, 1.86, 2.55], [3.25, 6.47, 0.97], [7.13, 9.04, 5.35], [5.92, 4.85, 5.31], [9.97, 6.33, 6.51], [7.16, 11.37, 1.2], [2.12, 3.95, 6.95], [1.89, 3.77, 9.37], [8.61, 10.93, 5.77], [8.75, 1.81, 0.6], [6.94, 11.02, 3.7], [9.35, 8.96, 7.19], [10.12, 2.73, 8.12], [9.51, 11.32, 8.38], [1.11, 0.2, 1.1], [7.45, 10.98, 10.22], [7.82, 6.29, 5.11], [7.73, 3.68, 4.08], [9.99, 1.28, 6.23], [7.68, 1.32, 7.64], [0.2, 6.33, 4.5], [7.79, 3.44, 8.99], [1.23, 7.76, 8.84], [1.73, 6.04, 10.65], [11.15, 4.25, 6.49], [7.42, 10.26, 7.76], [6.41, 7.53, 3.48], [10.99, 2.67, 4.42], [8.78, 8.98, 9.65], [11.22, 2.14, 1.23], [8.13, 5.68, 2.63], [2.99, 0.02, 11.01], [1.16, 5.93, 1.71], [5.34, 8.98, 7.23], [6.26, 11.55, 6.01], [3.2, 7.85, 6.95], [2.64, 1.7, 7.6], [0.3, 5.43, 8.66], [7.6, 3.9, 0.91]], "Si": [[3.83, 3.89, 4.68], [5.03, 10.83, 0.15], [8.84, 1.52, 9.81], [0.55, 2.01, 6.7], [9.51, 4.99, 8.4], [5.59, 7.22, 1.15], [5.54, 7.21, 5.69], [4.09, 0.76, 5.98], [6.47, 8.67, 9.17], [9.36, 3.37, 2.39], [7.86, 1.5, 5.08], [10.48, 6.3, 2.4], [1.47, 2.14, 2.79], [11.31, 9.86, 2.11], [3.39, 2.02, 9.79], [10.89, 10.59, 6.54], [1.33, 10.1, 10.4], [7.23, 5.19, 7.38]], "Y": [[9.89, 8.49, 4.45], [5.49, 4.47, 2.37], [3.82, 8.26, 10.1], [9.63, 0.4, 3.07], [0.48, 1.35, 9.8], [5.01, 11.39, 8.74], [3.3, 6.61, 3.77], [7.46, 6.24, 10.34], [6.06, 1.93, 11.12], [2.05, 10.47, 7.53], [10.24, 4.35, 11.17], [1.06, 11.28, 4.3], [5.05, 3.22, 7.59], [11.38, 7.81, 11.5], [2.73, 9.34, 1.48], [4.29, 4.67, 10.85], [4.26, 0.9, 2.61], [4.31, 9.71, 4.73], [8.38, 8.5, 1.56], [10.05, 10.96, 11.37]]}}, "density": {"method": "The volume that VASP's r²SCAN gave after the learned potential's quench.", "known_error": "Against 31 measured amorphous metals it was 3% high on average, and its root-mean-square error in a change was 9%.", "g_per_cm3": 6.03}}